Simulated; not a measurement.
{"fragment": "SiClF2", "formula": "SiClF2", "face": "δ-Ni₂Si(100)", "about": "Part of a network of reactions for the thermal atomic layer deposition of Ni2Si on itself. The slab was cut from the crystal at rev-vdW-DF2's lattice (a = 5.016, b = 3.715, c = 7.040 Å), and is 6.9 Å thick, with its lowest 44% of atoms held and Ni outermost. In rev-vdW-DF2 it had the lowest surface energy, by only 1 to 3%, of 57 endings of 9 low-index faces that aren't polar, each in its smallest cell, at chemical potentials midway between those of the film's equilibria with its two neighbouring solids. In rev-vdW-DF2's tests of this slab with Cl, CO and an adatom, a finer k-mesh than the energies' moved an energy of adsorption by up to 0.007 eV (0.5%), a wider cell (where the site was the same) by 0.009 eV (0.7%), and more held layers by 0.07 eV (5.0%), where the percentages are of those energies' mean size. The film is taken to be this form of the crystal, though it may grow in another, or be amorphous.", "method": "Plane-wave PAW DFT. rev-vdW-DF2 made the structures and vibrations, from starts that learned potentials proposed, and r²SCAN+rVV10, optB88-vdW and RPBE are single points on those structures. optB88-vdW is close kin to rev-vdW-DF2, so their agreement shows little, and RPBE has no dispersion, so it binds large fragments too weakly. A star marks what is adsorbed. Each fragment is alone in its cell on a clean face, where a film that grows is crowded and rough. Energies are electronic, with no zero-point energy unless they say so. The slab is Ni48Si24, with its lowest 32 atoms held, in a cell of 1.05 nm² by 22.5 Å, with a dipole correction. Its k-mesh is 2×2 shifted for structures and 3×3 for energies, which are extrapolated from a Gaussian smearing of 0.2 eV. Each energy had a search for lower electronic states. rev-vdW-DF2's also tested for a magnet, and the other methods have spin only where it found one. Free molecules and solids were relaxed in rev-vdW-DF2 too, in cells and meshes of their own, and each method has one cutoff for them and the slab. Atoms count as bonded within 1.22 times the sum of their covalent radii plus 0.1 Å, and hollows of different stacking aren't told apart. Wavenumbers are with the slab held still, so by the reduced mass the stretch of a bond to one of its atoms is too low, by up to about half where that atom is much the lighter.", "search": "The learned potential PET-MAD relaxed 112 starts, which were made by docking it at random sites. It then tried 64 changes to the lowest. Another learned potential relaxed 144 more starts. DFT relaxed 5 of the proposed structures.", "known_errors": ["Against 9 binding energies of H, O and small molecules on Ru, Rh and Ir, derived from measurements, the mean absolute error was 0.33 eV (29% of the mean size) in rev-vdW-DF2, 0.49 (43%) in r²SCAN+rVV10, 0.33 (29%) in optB88-vdW and 0.29 (25%) in RPBE. In rev-vdW-DF2, all of them were too strong. RPBE's error is mostly that of NH₃ and two alkanes, which it binds too weakly or not at all. In rev-vdW-DF2, 7 differences between them of over 0.2 eV (0.61 on average) were 25% off, and 100% had the right sign. So rev-vdW-DF2 missed our pass mark (0.2 eV and 25%, with differences under 50% off and 85% right in sign). Trends between faces are barely tested. No measured case had a halogen, a precursor or a large ligand, or was on Mo or a compound.", "A random 75 early fragments were searched again, about three times as hard and from another seed. In rev-vdW-DF2 that found a state over 0.1 eV lower (3% of a mean formation energy) in 6 of them, by at most 0.8 eV. The larger ones among them had had about 50 to 65 starts on PET-MAD, where later ones have 112."], "first_starts_that_became_something_else_on_PET-MAD": {"SiF2* + Cl*": 5, "SiClF* + F*": 1}, "formation_energy_eV": {"reaction": "2 HF(g) + SiH4(g) + HCl(g) → SiClF2* + 3.5 H2(g)", "rev-vdW-DF2": -4.72, "r²SCAN+rVV10": -5.06, "optB88-vdW": -4.85, "RPBE": -3.73, "range": "1.33 eV, 29% of their mean size (0.34 eV without RPBE)", "signs": "agree"}, "in_rev-vdW-DF2": {"bonded": "Si to 1 Ni; Cl to 1 Ni", "bonds_to_the_slab_Å": {"Si2–Ni(s)": [2.2], "Cl4–Ni(s)": [2.28]}, "own_bonds_Å": {"F1–Si2": 1.61, "Si2–F3": 1.61, "Si2–Cl4": 2.23}, "bader_charge_e": -0.13, "bader_charges_e": {"F1": -0.85, "Si2": 2.21, "F3": -0.85, "Cl4": -0.64}, "work_function_eV": {"clean": 4.95, "with_it": 5.69}, "d_band_centre_of_the_bonded_atoms_when_clean_eV": -1.33, "largest_move_of_a_slab_atom_Å": 0.12, "wavenumbers_cm-1": "22 49 76 142 159 194 202 257 339 391 811 859", "poses_and_their_eV_above_it_on_the_structures_mesh": [["Si to 1 Ni; Cl to 1 Ni", 0.0], ["Si to 2 Ni; Cl to 1 Ni", 0.02], ["Si to 2 Ni; Cl to 2 Ni", 0.24]], "structure_Å": "F1 0.00 0.00 3.08; Si2 -0.60 -1.10 2.07; F3 -1.73 -1.85 2.94; Cl4 1.00 -2.64 2.24; Ni(s) -1.06 -0.50 0.01; Ni(s) 1.57 -3.01 0.07"}, "run_times": ["a search for a fragment's poses with the learned potential PET-MAD (76 atoms): 456 s on 16 vCPUs (Intel Xeon).", "relaxations with a learned potential, and not DFT (76 atoms): 13 s on one shared H100.", "rev-vdW-DF2 relaxation of a slab, 6 runs (72 to 76 atoms): 23 to 174 s each on 16 vCPUs (AMD EPYC, Intel Xeon).", "rev-vdW-DF2 single point on a slab, with a search for lower electronic states, 4 runs (72 to 76 atoms): 21 to 305 s each on 16 vCPUs (AMD EPYC, Intel Xeon).", "r²SCAN+rVV10 single point on a slab, with a search for lower electronic states, 2 runs (72 to 76 atoms): 89 to 196 s each on 16 vCPUs (AMD EPYC).", "optB88-vdW single point on a slab, with a search for lower electronic states, 2 runs (72 to 76 atoms): 32 to 48 s each on 16 vCPUs (AMD EPYC).", "RPBE single point on a slab, with a search for lower electronic states, 2 runs (72 to 76 atoms): 26 to 29 s each on 16 vCPUs (AMD EPYC).", "rev-vdW-DF2 force constants of an adsorbate by finite differences in the DFT code (76 atoms): 305 s on 16 vCPUs (AMD EPYC)."]}